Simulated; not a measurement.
{"stack": "orthorhombic Hf₀.₅Zr₀.₅O₂ between TiN(111) electrodes", "model": "The clean cell has 356 atoms and an area of 160 Å², with sides of 15.2 and 10.5 Å. It repeats the electrode and the oxide with no vacuum, so it's a shorted capacitor with two interfaces, whose outer planes of metal are 17.9 Å apart. The electrode is 7 atomic planes of rock-salt TiN(111), ending in Ti. It's strained by +1.6% and +1.3% in the plane, to fit the oxide, which has r²SCAN's lattice. The oxide has its exact formula, with no further oxygen for the electrode. Its interior is polarised across the layers, from interface 2 towards interface 1, and its planes of Hf and Zr alternate. From interface 1 to 2, its planes of 12 cations have 12, 24, 24, 24, 24, 24 and 12 O atoms before, between and after them. The learned potential PET-MAD annealed its faces from 2200 K, with springs that kept the electrode whole and the layers from mixing. r²SCAN took the lowest of 3 such stacks, tried 28 local disturbances on it (none of the last round lowered it by over 0.06 eV), and relaxed its atoms and period. It is one model, and a real interface has many structures.", "method": "Plane-wave PAW DFT, with waves that fade out about a cutoff of 510 eV and end at 561, a shifted 2×2×1 k-mesh and 0.2 eV of Gaussian smearing, extrapolated to none. The meta-GGA r²SCAN relaxed all the atoms. The screened hybrid HSE06, the meta-GGA LAK and the GGA PBEsol are single points on its structures. Each functional's last run had a search for lower electronic states, and a free spin unless a note says otherwise. A hybrid gives the oxide the widest gap of these, and is the least suited to the metal. The edges of orthorhombic Hf₀.₅Zr₀.₅O₂ are its own crystal's, unstrained, over the whole zone and with r²SCAN's shift from spin–orbit coupling. The edges are lined up by the potential at the oxide's inner atoms, and followed along its slope to 2 Å from the metal's outer plane.", "known_errors": "Against 10 measured barriers for electrons, in stacks with stoichiometric interfaces, HSE06 was 1.34 eV off on average (42% of their size), mostly too low. That failed our check, as it did no better between like cases than predicting no change. Against 8 measured barriers for electrons, in stacks with oxidised interfaces, HSE06 was 0.80 eV off on average (25% of their size), mostly too low. That failed our check, as it did no better between like cases than predicting no change. A defect's shift of the barrier had the measured sign in 9 of 9 cases in HSE06, as a median over sites, though 7 of those medians were under 0.1 eV. No formation energy or size of a shift was checked.", "notes": ["In HSE06, LAK, r²SCAN and PBEsol the oxide's inner atoms hold a little charge at the Fermi level, in the tails of the electrode's states or in states of their own.", "With a free spin HSE06 makes a false magnet of this electrode (0.10 μB on its average atom), so its values here have no spin."], "barriers_from_the_fermi_level_eV": {"interface 1": {"electrons": {"HSE06": 0.73, "LAK": 0.5, "r²SCAN": 0.49, "PBEsol": 0.39}, "holes": {"HSE06": 4.83, "LAK": 4.08, "r²SCAN": 3.97, "PBEsol": 3.49}}, "interface 2": {"electrons": {"HSE06": 0.77, "LAK": 0.54, "r²SCAN": 0.55, "PBEsol": 0.43}, "holes": {"HSE06": 4.8, "LAK": 4.04, "r²SCAN": 3.9, "PBEsol": 3.45}}}, "rise_of_an_electron's_energy_towards_interface_2_eV_per_nm": {"HSE06": {"orthorhombic Hf₀.₅Zr₀.₅O₂": 0.03}, "LAK": {"orthorhombic Hf₀.₅Zr₀.₅O₂": 0.03}, "r²SCAN": {"orthorhombic Hf₀.₅Zr₀.₅O₂": 0.05}, "PBEsol": {"orthorhombic Hf₀.₅Zr₀.₅O₂": 0.03}}, "bader_electrons_gained_by_the_electrode_per_nm2_of_interface": {"HSE06": -6.0, "LAK": -6.11, "r²SCAN": -5.95, "PBEsol": -5.66}, "states_at_the_fermi_level_per_eV_and_oxide_atom_by_distance_from_interface_1": {"HSE06": {"2 Å": 0.206, "5 Å": 0.039, "7 Å": 0.003, "9 Å": 0.0, "11 Å": 0.001, "13 Å": 0.019, "16 Å": 0.123}, "LAK": {"2 Å": 0.29, "5 Å": 0.059, "7 Å": 0.014, "9 Å": 0.002, "11 Å": 0.003, "13 Å": 0.026, "16 Å": 0.147}, "r²SCAN": {"2 Å": 0.311, "5 Å": 0.067, "7 Å": 0.018, "9 Å": 0.003, "11 Å": 0.003, "13 Å": 0.029, "16 Å": 0.162}, "PBEsol": {"2 Å": 0.376, "5 Å": 0.098, "7 Å": 0.058, "9 Å": 0.013, "11 Å": 0.009, "13 Å": 0.046, "16 Å": 0.188}}, "atoms_with_over_0.2_muB": {"LAK": {"Ti13": 0.34, "Ti14": 0.24, "Ti17": 0.38, "Ti121": -0.25, "Ti123": -0.21}, "r²SCAN": {"Ti13": 0.21, "Ti17": 0.31}}, "bonds_from_the_electrode_to_the_oxide_in_r²SCAN": {"interface 1": {"Ti–O": {"per_nm2": 22.6, "mean_angstrom": 2.17}, "Ti–Zr": {"per_nm2": 5.0, "mean_angstrom": 3.3}}, "interface 2": {"Ti–Hf": {"per_nm2": 1.9, "mean_angstrom": 3.35}, "Ti–O": {"per_nm2": 22.6, "mean_angstrom": 2.17}}}, "structure_in_r²SCAN": {"lattice_angstrom": [[15.153, 0.0, 0.0], [0.0, 10.531, 0.0], [-2.438, 1.126, 24.99]], "atoms_angstrom": ["Ti -0.38 5.44 -0.04", "Ti 1.10 8.03 0.04", "Ti -0.39 0.17 -0.03", "Ti 1.09 2.76 0.04", "Ti 2.65 5.43 0.07", "Ti 4.10 8.11 0.01", "Ti 2.66 0.18 0.08", "Ti 4.08 2.85 0.02", "Ti 5.67 5.47 -0.03", "Ti 7.12 8.16 -0.07", "Ti 5.65 0.18 -0.01", "Ti 7.17 2.89 -0.07", "Ti 8.64 5.45 -0.06", "Ti 10.24 8.09 -0.01", "Ti 8.75 0.15 -0.00", "Ti 10.16 2.76 0.02", "Ti 11.76 5.37 -0.05", "Ti 13.28 8.08 -0.05", "Ti 11.78 0.08 0.00", "Ti 13.21 2.82 -0.07", "N -0.40 8.94 1.12", "N -0.42 3.67 1.10", "N 1.11 6.29 1.14", "N 2.60 8.94 1.14", "N 1.11 1.02 1.14", "N 2.60 3.68 1.14", "N 4.14 6.34 1.12", "N 5.65 8.98 1.09", "N 4.15 1.08 1.12", "N 5.64 3.72 1.07", "N 7.17 6.35 1.06", "N 8.69 8.94 1.07", "N 7.18 1.09 1.05", "N 8.69 3.69 1.07", "N 10.22 6.30 1.00", "N 11.74 8.92 1.10", "N 10.25 1.02 1.09", "N 11.72 3.66 1.07", "N 13.24 6.30 1.08", "N 13.25 1.05 1.09", "Ti -0.41 7.17 2.32", "Ti 1.10 9.83 2.33", "Ti -0.41 1.91 2.32", "Ti 1.12 4.55 2.33", "Ti 2.62 7.21 2.34", "Ti 4.15 9.84 2.32", "Ti 2.62 1.95 2.34", "Ti 4.14 4.57 2.32", "Ti 5.66 7.22 2.26", "Ti 7.18 9.83 2.26", "Ti 5.65 1.95 2.27", "Ti 7.18 4.56 2.26", "Ti 8.69 7.19 2.23", "Ti 10.21 9.83 2.30", "Ti 8.68 1.93 2.27", "Ti 10.22 4.58 2.25", "Ti 11.73 7.19 2.27", "Ti 13.25 9.80 2.30", "Ti 11.74 1.93 2.28", "Ti 13.24 4.54 2.29", "N -0.41 5.43 3.56", "N 1.10 8.07 3.58", "N -0.41 0.17 3.57", "N 1.10 2.80 3.58", "N 2.62 5.43 3.57", "N 4.14 8.07 3.55", "N 2.62 0.17 3.57", "N 4.14 2.81 3.55", "N 5.66 5.46 3.51", "N 7.19 8.08 3.50", "N 5.66 0.20 3.51", "N 7.18 2.82 3.50", "N 8.70 5.44 3.49", "N 10.22 8.06 3.51", "N 8.70 0.18 3.50", "N 10.22 2.80 3.51", "N 11.72 5.43 3.51", "N 13.23 8.06 3.55", "N 11.73 0.17 3.53", "N 13.23 2.80 3.55", "Ti -0.41 8.96 4.80", "Ti -0.41 3.69 4.78", "Ti 1.12 6.31 4.83", "Ti 2.64 8.95 4.82", "Ti 1.12 1.04 4.84", "Ti 2.64 3.69 4.83", "Ti 4.13 6.30 4.80", "Ti 5.67 8.95 4.75", "Ti 4.13 1.05 4.79", "Ti 5.65 3.68 4.76", "Ti 7.18 6.31 4.70", "Ti 8.70 8.95 4.72", "Ti 7.19 1.03 4.71", "Ti 8.71 3.69 4.71", "Ti 10.21 6.33 4.75", "Ti 11.71 8.95 4.80", "Ti 10.21 1.06 4.76", "Ti 11.71 3.69 4.79", "Ti 13.21 6.30 4.79", "Ti 13.21 1.03 4.80", "N -0.43 7.19 5.99", "N 1.10 9.83 6.01", "N -0.43 1.92 6.01", "N 1.11 4.57 6.01", "N 2.63 7.17 6.00", "N 4.17 9.81 5.96", "N 2.64 1.90 6.01", "N 4.16 4.54 5.99", "N 5.67 7.21 5.93", "N 7.19 9.87 5.91", "N 5.70 1.94 5.94", "N 7.19 4.58 5.87", "N 8.70 7.18 5.93", "N 10.20 9.81 5.94", "N 8.70 1.92 5.93", "N 10.21 4.54 5.94", "N 11.71 7.21 5.97", "N 13.18 9.86 6.01", "N 11.72 1.95 5.97", "N 13.19 4.59 6.00", "Ti -0.46 5.43 7.12", "Ti 1.09 8.08 7.14", "Ti -0.49 0.16 7.13", "Ti 1.10 2.82 7.14", "Ti 2.66 5.38 7.17", "Ti 4.20 8.09 7.11", "Ti 2.68 0.09 7.17", "Ti 4.22 2.79 7.15", "Ti 5.73 5.43 7.01", "Ti 7.20 8.12 6.99", "Ti 5.65 0.21 7.02", "Ti 7.23 2.86 7.01", "Ti 8.69 5.39 7.04", "Ti 10.21 8.04 7.11", "Ti 8.70 0.16 7.05", "Ti 10.22 2.77 7.12", "Ti 11.64 5.50 7.09", "Ti 13.24 8.13 7.10", "Ti 11.62 0.24 7.11", "Ti 13.26 2.87 7.10", "O 5.82 9.01 8.13", "O 7.17 6.36 8.16", "O 5.85 14.22 8.19", "O 4.24 11.46 8.49", "O 8.71 8.82 8.46", "O 9.96 6.27 8.47", "O 8.71 14.15 8.43", "O 9.93 11.56 8.50", "O 14.58 8.78 8.44", "O 16.32 6.40 8.36", "O 14.60 14.06 8.44", "O 16.37 11.64 8.35", "Zr 4.93 4.43 9.84", "Zr 2.62 7.55 9.57", "Zr 4.83 9.66 9.79", "Zr 2.68 12.80 9.55", "Zr 10.47 4.48 9.57", "Zr 8.10 7.11 9.78", "Zr 10.46 9.76 9.57", "Zr 8.10 12.39 9.73", "Zr 15.90 4.73 9.58", "Zr 13.10 7.02 9.83", "Zr 15.87 9.99 9.58", "Zr 13.12 12.25 9.83", "O 1.32 8.56 11.02", "O 1.38 13.81 10.98", "O 6.61 8.44 10.70", "O 1.77 5.99 11.04", "O 6.65 13.71 10.72", "O 1.78 11.26 11.01", "O 11.71 8.46 10.71", "O 6.66 5.84 10.70", "O 11.74 13.73 10.70", "O 6.67 11.13 10.61", "O 11.71 5.83 10.82", "O 11.71 11.09 10.82", "O 4.40 5.42 11.65", "O 3.95 8.16 11.25", "O 4.39 10.70 11.60", "O 4.01 13.44 11.16", "O 9.18 5.78 11.08", "O 9.17 8.38 11.18", "O 9.18 11.04 11.09", "O 9.20 13.66 11.12", "O 14.34 5.56 11.04", "O 13.99 8.05 11.48", "O 14.34 10.81 11.08", "O 14.04 13.33 11.44", "Hf 2.71 4.45 12.17", "Hf 2.71 9.71 12.16", "Hf 5.51 7.08 12.02", "Hf 5.54 12.33 12.00", "Hf 7.75 4.47 11.96", "Hf 7.74 9.75 11.94", "Hf 10.58 7.11 12.07", "Hf 10.57 12.38 12.05", "Hf 12.91 4.41 12.03", "Hf 12.90 9.68 12.06", "Hf 15.62 7.06 12.22", "Hf 15.64 12.32 12.20", "O 1.43 8.43 13.49", "O 1.43 13.70 13.47", "O 1.77 5.80 13.50", "O 6.46 8.57 13.25", "O 1.77 11.07 13.49", "O 6.46 13.83 13.26", "O 6.90 5.94 13.27", "O 11.51 8.53 13.30", "O 6.90 11.20 13.24", "O 11.52 13.80 13.29", "O 11.91 5.89 13.31", "O 11.90 11.15 13.32", "O 3.77 9.23 13.95", "O 4.54 6.68 13.94", "O 3.78 14.49 13.94", "O 4.54 11.94 13.91", "O 8.84 9.27 13.76", "O 9.53 6.62 13.80", "O 8.86 14.53 13.75", "O 9.53 11.90 13.80", "O 13.89 9.24 13.88", "O 14.55 6.54 13.94", "O 13.90 14.51 13.86", "O 14.55 11.81 13.92", "Zr 5.46 4.87 14.56", "Zr 2.83 7.44 14.74", "Zr 5.45 10.13 14.55", "Zr 2.84 12.70 14.73", "Zr 10.51 4.84 14.60", "Zr 7.83 7.51 14.56", "Zr 10.50 10.11 14.60", "Zr 7.84 12.77 14.56", "Zr 15.55 4.79 14.76", "Zr 12.90 7.48 14.63", "Zr 15.55 10.06 14.76", "Zr 12.89 12.74 14.62", "O 1.43 8.75 16.04", "O 1.43 14.01 16.03", "O 6.48 8.75 15.85", "O 1.77 6.13 16.02", "O 6.49 14.02 15.84", "O 1.77 11.39 16.01", "O 11.52 8.75 15.88", "O 6.87 6.11 15.86", "O 11.53 14.01 15.88", "O 6.87 11.38 15.85", "O 11.88 6.11 15.89", "O 11.88 11.38 15.90", "O 4.45 5.43 16.37", "O 3.83 8.08 16.46", "O 4.44 10.70 16.36", "O 3.83 13.34 16.46", "O 9.50 5.43 16.38", "O 8.87 8.09 16.34", "O 9.49 10.71 16.38", "O 8.88 13.35 16.34", "O 14.53 5.44 16.50", "O 13.92 8.07 16.42", "O 14.53 10.71 16.49", "O 13.93 13.34 16.41", "Hf 2.81 4.54 17.22", "Hf 2.81 9.81 17.22", "Hf 5.51 7.16 17.10", "Hf 5.51 12.42 17.10", "Hf 7.83 4.52 17.13", "Hf 7.82 9.79 17.13", "Hf 10.52 7.17 17.13", "Hf 10.52 12.43 17.14", "Hf 12.86 4.52 17.17", "Hf 12.86 9.79 17.17", "Hf 15.57 7.16 17.27", "Hf 15.57 12.43 17.26", "O 1.44 8.46 18.60", "O 1.44 13.72 18.59", "O 1.75 5.82 18.53", "O 6.49 8.51 18.42", "O 1.75 11.09 18.52", "O 6.50 13.77 18.40", "O 6.83 5.88 18.43", "O 11.51 8.53 18.43", "O 6.83 11.14 18.44", "O 11.51 13.80 18.44", "O 11.86 5.90 18.45", "O 11.85 11.16 18.46", "O 3.83 9.23 18.93", "O 4.44 6.62 18.78", "O 3.83 14.49 18.92", "O 4.44 11.88 18.79", "O 8.84 9.27 18.89", "O 9.47 6.64 18.87", "O 8.84 14.53 18.92", "O 9.47 11.92 18.88", "O 13.89 9.25 18.92", "O 14.53 6.62 19.01", "O 13.89 14.51 18.92", "O 14.53 11.88 19.01", "Zr 5.45 4.87 19.67", "Zr 2.89 7.43 19.78", "Zr 5.44 10.15 19.69", "Zr 2.88 12.69 19.77", "Zr 10.48 4.89 19.70", "Zr 7.84 7.48 19.70", "Zr 10.46 10.15 19.71", "Zr 7.83 12.76 19.74", "Zr 15.54 4.81 19.79", "Zr 12.86 7.51 19.72", "Zr 15.54 10.08 19.79", "Zr 12.87 12.78 19.72", "O 1.40 8.86 21.24", "O 1.41 14.12 21.24", "O 6.42 8.79 21.06", "O 1.71 6.22 21.05", "O 6.43 14.08 21.00", "O 1.70 11.48 21.04", "O 11.44 8.82 21.05", "O 6.76 6.15 21.10", "O 11.41 14.08 21.06", "O 6.74 11.43 21.10", "O 11.88 6.18 21.07", "O 11.90 11.45 21.09", "O 4.20 5.78 21.11", "O 3.86 8.34 21.43", "O 4.18 11.04 21.13", "O 3.87 13.62 21.43", "O 9.40 5.63 21.38", "O 8.92 8.21 21.33", "O 9.42 10.91 21.36", "O 8.85 13.46 21.47", "O 14.44 5.52 21.49", "O 13.90 8.24 21.41", "O 14.45 10.79 21.49", "O 13.89 13.51 21.41", "Hf 2.85 4.74 22.23", "Hf 2.83 9.97 22.22", "Hf 5.34 7.23 22.22", "Hf 5.33 12.53 22.22", "Hf 7.87 4.61 22.17", "Hf 7.89 9.81 22.12", "Hf 10.47 7.27 22.27", "Hf 10.49 12.54 22.27", "Hf 12.79 4.64 22.27", "Hf 12.81 9.89 22.26", "Hf 15.43 7.19 22.19", "Hf 15.44 12.47 22.18", "O 0.21 8.33 23.85", "O 0.20 13.59 23.85", "O 1.63 5.75 23.67", "O 4.74 11.07 23.64", "O 1.63 11.03 23.65", "O 6.36 13.59 23.66", "O 4.62 5.69 23.61", "O 12.22 8.31 23.62", "O 7.77 11.00 23.77", "O 12.20 13.57 23.62", "O 11.04 5.67 23.60", "O 10.97 10.95 23.63"]}, "run_times": ["relaxation with r²SCAN (356 atoms): 15 s on one H200.", "single point with r²SCAN (356 atoms): 3,447 s on 32 vCPUs (AMD EPYC).", "single point with HSE06, 2 runs (356 atoms): 126 to 2,699 s each on one H200.", "single point with LAK (356 atoms): 6,548 s on 32 vCPUs (AMD EPYC).", "single point with PBEsol (356 atoms): 561 s on 32 vCPUs (AMD EPYC)."]}